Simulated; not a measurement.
{"formula": "CaMg", "space_group": "Pm-3m", "property": "orbital make-up of the electronic states", "method": {"name": "r²SCAN, with Löwdin's projections of the states", "program": "our DFT code", "known_error": "In our tests on 61 crystals, our DFT code and VASP agreed within 0.05 eV on a centre and 1 point on a share nine times in ten, but another choice of orbitals often changes a share by 10 to 60% of itself, and typically moves a centre by 0.1 eV, or by 0.3 for an early metal's d and 0.7 for a metal's p."}, "notes": ["Our DFT code projects the states on free atoms' orbitals, made orthogonal by Löwdin's method, and our own script averages over energy, so counts and shares are approximate.", "Densities of states are of both spins, and are converged to about 5%, except beside narrow peaks and in dips. Those at the Fermi level are averaged over about 0.1 eV, so beside a steep edge they take in its tail.", "The empty d shell of Ca is projected on for the shares, and not for the counts.", "The d shell of Ca is wide enough to take in part of the neighbours' states, so its weight at the Fermi level can be too high."], "caution": "Some of these results are doubtful; see the notes after them.", "structure": {"cell": {"a": 3.972}, "sites": [["Ca", "1a", 0, 0, 0], ["Mg", "1b", 0.5, 0.5, 0.5]], "relaxed_in": "r²SCAN", "starting_structure": "a calculated one from the Materials Project"}, "values": {"states_at_the_fermi_level_per_eV_per_atom": 0.78, "mean_states_per_eV_per_atom_in_ranges_from_the_fermi_level": {"−1.5 to 0 eV": 0.61, "−0.3 to 0 eV": 0.89, "0 to 0.3 eV": 0.72, "0 to 1.5 eV": 0.64}, "shares_at_the_fermi_level_percent": {"Ca 3d": 53, "the rest": 47}, "states_at_the_fermi_level_per_eV_per_atom_of_its_element": {"Ca 3d": 0.84}}, "ground_state": {"method": "r²SCAN", "program": "our DFT code", "energy_above_hull_meV_per_atom": 18, "magnetic_order": "none"}, "notes_on_the_results": {"notes": ["This analysis names no shell of its elements.", "Within 1.5 eV of the Fermi level the density of states, per eV and atom and averaged over about 0.1 eV, is highest (0.94) at −0.25 eV. Within 1.5 eV of the Fermi level it is lowest (0.37) at the lower end of that range.", "The rest of the states lies in shells that aren't named, such as most elements' outer s, or in no orbital, as between the atoms. At the Fermi level it is so large that the named shells are a poor description. Most metals' empty p shells aren't projected on, so their neighbours' counts and shares take in part of that weight."]}, "run_times": {"this_property": ["Our DFT code, r²SCAN single point with density of states (2 atoms, 9×9×9 k-mesh, 17×17×17 k-mesh for the density of states): 4 s on 4 vCPUs (AMD EPYC)."]}}